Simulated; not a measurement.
{"formula": "C7H19Cl2IrOP2", "space_group": "Pc", "property": "orbital make-up of the electronic states", "method": {"name": "r²SCAN+rVV10, with Löwdin's projections of the states", "program": "our DFT code", "known_error": "In our tests on 61 crystals, our DFT code and VASP agreed within 0.05 eV on a centre and 1 point on a share nine times in ten, but another choice of orbitals often changes a share by 10 to 60% of itself, and typically moves a centre by 0.1 eV, or by 0.3 for an early metal's d and 0.7 for a metal's p."}, "notes": ["Our DFT code projects the states on free atoms' orbitals, made orthogonal by Löwdin's method, and our own script averages over energy, so counts and shares are approximate.", "A shell's centre is the mean energy of the middle 80% of its filled states, over all its element's atoms, and its marks are the means around their 10% and 90% points. Its count includes its share of the bonds, so a formally empty shell has one too.", "What a shell has below the lowest energy that is counted, as in the 2s bands of N, O and F, is left out, so its count can be short.", "Energies are from the valence-band top, and states are counted down to −12 eV. A shell may have gaps between its marks, so its centre is a mean and needn't be a level. Weight in a distant band can pull a mark far out, and the centre too.", "The shares of the highest filled and the lowest empty state are means over any states that are degenerate with them. Those within 0.3 eV can differ, since a flatter band nearby can outweigh that state.", "The rest of the states lies in shells that aren't named, such as most elements' outer s, or in no orbital, as between the atoms. Most metals' empty p shells aren't projected on, so their neighbours' counts and shares take in part of that weight.", "These states are calculated without spin–orbit coupling, which would split Ir 5d.", "The remaining notes are on the crystal's structure and ground state.", "In a crystal of molecules, the gap in r²SCAN+rVV10 was typically 35 to 45% narrower than by G₀W₀ in our tests.", "With spin–orbit coupling a gap in r²SCAN+rVV10 is usually too narrow, so it needn't be nearer the real one than the gap without."], "values": {"filled_shells": {"Ir 5d": {"electrons_per_atom": 7.6, "centre_eV": -2.5, "lower_mark_eV": -6.1, "upper_mark_eV": -0.2}, "H 1s": {"electrons_per_atom": 0.6, "centre_eV": -4.49, "lower_mark_eV": -6.5, "upper_mark_eV": -2.5}, "C 2p": {"electrons_per_atom": 3.3, "centre_eV": -4.56, "lower_mark_eV": -6.7, "upper_mark_eV": -2.6}, "P 3p": {"electrons_per_atom": 2.4, "centre_eV": -3.46, "lower_mark_eV": -5.8, "upper_mark_eV": -0.6}, "O 2p": {"electrons_per_atom": 4.4, "centre_eV": -5.73, "lower_mark_eV": -8.0, "upper_mark_eV": -2.2}, "Cl 3p": {"electrons_per_atom": 5.6, "centre_eV": -1.25, "lower_mark_eV": -3.0, "upper_mark_eV": -0.1}}, "shares_within_0.3_eV_of_the_valence_band_top_percent": {"Cl 3p": 60, "Ir 5d": 25, "P 3p": 6, "C 2p": 4, "O 2p": 2, "H 1s": 1, "the rest": 2}, "shares_within_0.3_eV_of_the_conduction_band_bottom_percent": {"Ir 5d": 24, "C 2p": 22, "H 1s": 13, "Cl 3p": 11, "O 2p": 8, "P 3p": 4, "the rest": 17}, "shares_of_the_highest_filled_state_percent": {"Cl 3p": 55, "Ir 5d": 22, "P 3p": 11, "C 2p": 6, "H 1s": 2, "O 2p": 1, "the rest": 3}, "shares_of_the_lowest_empty_state_percent": {"Ir 5d": 26, "H 1s": 16, "C 2p": 14, "Cl 3p": 12, "O 2p": 5, "P 3p": 4, "the rest": 22}}, "structure": {"cell": {"a": 6.32, "b": 13.045, "c": 9.788, "beta": 120.28}, "sites": [["Ir", "2a", -0.0013, 0.2441, -0.0003], ["H", "2a", 0.0285, 0.3491, 0.575], ["H", "2a", 0.0453, 0.0522, 0.7434], ["H", "2a", 0.0452, 0.4762, 0.2561], ["H", "2a", 0.0429, 0.4924, 0.4354], ["H", "2a", 0.1737, 0.1717, 0.9729], ["H", "2a", 0.2516, 0.0107, 0.6806], ["H", "2a", 0.2336, 0.1005, 0.4703], ["H", "2a", 0.2547, 0.2782, 0.7418], ["H", "2a", 0.2014, 0.2327, 0.4211], ["H", "2a", 0.2984, 0.4622, 0.9222], ["H", "2a", 0.4193, 0.1573, 0.403], ["H", "2a", 0.527, 0.3145, 0.6084], ["H", "2a", 0.5631, 0.4289, 0.7164], ["H", "2a", 0.5728, 0.1116, 0.068], ["H", "2a", 0.6281, 0.4297, 0.5589], ["H", "2a", 0.6929, 0.1989, 0.2275], ["H", "2a", 0.7281, 0.0627, 0.2651], ["H", "2a", 0.9343, 0.0264, 0.5395], ["H", "2a", 0.9589, 0.2249, 0.6173], ["C", "2a", 0.0597, 0.2957, 0.6695], ["C", "2a", 0.0659, 0.0032, 0.6603], ["C", "2a", 0.1006, 0.4733, 0.8576], ["C", "2a", 0.237, 0.157, 0.3895], ["C", "2a", 0.2611, 0.3156, 0.149], ["C", "2a", 0.6346, 0.3842, 0.6544], ["C", "2a", 0.7224, 0.1248, 0.1885], ["P", "2a", 0.007, 0.1289, 0.1867], ["P", "2a", 0.9497, 0.3507, 0.792], ["O", "2a", 0.4261, 0.3595, 0.2468], ["Cl", "2a", 0.6668, 0.1404, 0.8042], ["Cl", "2a", 0.6989, 0.3557, 0.0248]], "relaxed_in": "r²SCAN+rVV10", "starting_structure": "a measured one from the Crystallography Open Database"}, "ground_state": {"method": "r²SCAN+rVV10", "program": "our DFT code", "energy_above_hull_meV_per_atom": 44, "magnetic_order": "none"}, "run_times": {"this_property": ["Our DFT code, r²SCAN+rVV10 single point with density of states (64 atoms, 36 k-points, 315-point k-mesh for the density of states): 6.2 min on 16 vCPUs (Intel Xeon)."]}}